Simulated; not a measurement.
{"material": "amorphous Ta₀.₈Si₀.₂O₂.₄ on Si", "family": "amorphous insulators on silicon, germanium and other cubic channels", "design": {"channel": "Si", "host": "Ta", "guest": "Si", "share": 0.2, "nitrogen": 0}, "what": "one periodic stack of amorphous Ta₀.₈Si₀.₂O₂.₄ and Si(001), with two interfaces", "formula": "Ta28O100Si95", "method": "A stack is periodic, with two abrupt interfaces on Si(001), and has no native oxide, interlayer, hydrogen or fixed charge. The insulator has just enough extra anions to take the electrons of the faces' cut bonds. The insulator was melted and quenched between the faces by the learned potential PET-MAD, with every mass set to 25 u, under restraints that keep the channel whole, its back bonds free of anions, the anions apart and the film unpolarised. Then r²SCAN relaxed it for up to about eight steps at one k-point, with the channel's inner planes held, and lined up the two sides by the potentials at their atoms. The insulator's edges are medians over 6 cells of the glass alone, which PET-MAD quenched and r²SCAN relaxed. They are from PBE0 with 1/ε∞ of exact exchange, in one snapshot of PET-MAD's zero-point and 300 K vibrations. The channel's edges are HSE06's at r²SCAN's lattice, with the valence edge raised as spin–orbit coupling raises r²SCAN's. The code is our DFT code, but for the channel's lattice and spin–orbit shift and the glass's ε∞, which are VASP's.", "check_against_measurements": {"summary": "This method failed its check, against internal photoemission from one group on 12 channels and photoemission from seven groups on silicon. Between channels, a change in the insulator's conduction edge over the channel's valence edge was 0.68 eV off (root mean square), where 0.5 was allowed and predicting no change gives 0.70. A change of insulator was 0.69 eV off for electrons, against 0.64, and 0.87 for holes, against 0.92. Without silica, both were about twice as far off as predicting no change. Against internal photoemission, the conduction edges of insulators other than silica lay 0.5 eV too low on silicon, on average, and 0.5 eV too high on germanium. Barriers for holes were 0.7 eV too high on average, and Al₂O₃'s and HfO₂'s on silicon 0.9 to 2.3 eV too high. Nine of the alloy channels weren't compared, SiGe among them. The channel's gap, which the barrier for electrons subtracts, is unchecked, as are the density, the permittivity and the bonds.", "properties": {}}, "caveats": ["The potential feels no long-range field, and it sets where the ions near the interface end up, and so the interface's dipole. Melting eight pairs again in r²SCAN moved their mean barriers by up to 0.7 eV, and the standard errors leave that out.", "A stack has a gap if r²SCAN gives it over 0.3 eV at its one k-point. The others are averaged in, and the mean is unsound if they are the majority.", "By our own rule, a cell is partly crystallised if its cations' strongest Bragg peak is over half a perfect crystal's. Glassy ones have 0.15 to 0.4 of it, and some lie between.", "The hybrid's gaps of these glasses can miss those of real films by about 2 eV either way. Silica's is 9.9 eV against a measured 8.9 (Afanas'ev and Stesmans, 2000)."], "against_photoemission": "This very pair wasn't compared. In the check's Ta₂O₅ on Si, the barrier for holes is 0.53 eV above one group's measured value. This design may miss by another amount.", "this_stack": {"electron_barrier_ev": 0.766, "hole_barrier_ev": 4.17, "r2scan_gap_at_one_k_point_ev": 0.585}, "mean_of_all_stacks": {"electron_barrier_ev": 0.762, "hole_barrier_ev": 4.175, "percent_with_a_gap": 100.0}, "partly_crystallised": false, "strongest_bragg_peak_of_the_cations": 0.242, "mean_atom_of_the_channel_faces": {"bonds_to_insulator_anions": 2.062, "bonds_to_insulator_cations": 0.0, "bonds_along_the_face": 0.0, "share_with_under_four_bonds": 0.0}, "largest_force_left_ev_angstrom": 0.711, "quench_ps": 13.8, "structure_from_learned_potential": {"lattice_angstrom": [[10.88, 0.0, 0.0], [0.0, 10.88, 0.0], [0.0, 0.0, 32.293]], "sites_fractional": [["Si", 0.9699, 0.9777, 0.4203], ["Si", 0.2835, 0.2668, 0.4167], ["Si", 0.0205, 0.5264, 0.4223], ["Si", 0.239, 0.718, 0.422], ["Si", 0.5213, 0.0249, 0.4183], ["Si", 0.7242, 0.2313, 0.4226], ["Si", 0.4842, 0.4739, 0.4157], ["Si", 0.7559, 0.7846, 0.4412], ["Si", 0.1257, 0.3769, 0.381], ["Si", 0.381, 0.1247, 0.3746], ["Si", 0.123, 0.8677, 0.3825], ["Si", 0.3743, 0.6191, 0.3766], ["Si", 0.6297, 0.3714, 0.3769], ["Si", 0.8713, 0.1266, 0.3801], ["Si", 0.632, 0.8727, 0.3809], ["Si", 0.8665, 0.6369, 0.3852], ["Si", 0.9998, 0.2512, 0.3386], ["Si", 0.2461, 0.9958, 0.3382], ["Si", 0.9963, 0.7478, 0.3386], ["Si", 0.2475, 0.4966, 0.3358], ["Si", 0.5035, 0.2513, 0.3344], ["Si", 0.7491, 0.9993, 0.3371], ["Si", 0.5021, 0.7522, 0.3381], ["Si", 0.7555, 0.5054, 0.3388], ["Si", 0.125, 0.125, 0.2948], ["Si", 0.375, 0.375, 0.2948], ["Si", 0.125, 0.625, 0.2948], ["Si", 0.375, 0.875, 0.2948], ["Si", 0.625, 0.125, 0.2948], ["Si", 0.875, 0.375, 0.2948], ["Si", 0.625, 0.625, 0.2948], ["Si", 0.875, 0.875, 0.2948], ["Si", 0.0, 0.0, 0.2527], ["Si", 0.25, 0.25, 0.2527], ["Si", 0.0, 0.5, 0.2527], ["Si", 0.25, 0.75, 0.2527], ["Si", 0.5, 0.0, 0.2527], ["Si", 0.75, 0.25, 0.2527], ["Si", 0.5, 0.5, 0.2527], ["Si", 0.75, 0.75, 0.2527], ["Si", 0.125, 0.375, 0.2106], ["Si", 0.375, 0.125, 0.2106], ["Si", 0.125, 0.875, 0.2106], ["Si", 0.375, 0.625, 0.2106], ["Si", 0.625, 0.375, 0.2106], ["Si", 0.875, 0.125, 0.2106], ["Si", 0.625, 0.875, 0.2106], ["Si", 0.875, 0.625, 0.2106], ["Si", 0.0, 0.25, 0.1685], ["Si", 0.25, 0.0, 0.1685], ["Si", 0.0, 0.75, 0.1685], ["Si", 0.25, 0.5, 0.1685], ["Si", 0.5, 0.25, 0.1685], ["Si", 0.75, 0.0, 0.1685], ["Si", 0.5, 0.75, 0.1685], ["Si", 0.75, 0.5, 0.1685], ["Si", 0.125, 0.125, 0.1263], ["Si", 0.375, 0.375, 0.1263], ["Si", 0.125, 0.625, 0.1263], ["Si", 0.375, 0.875, 0.1263], ["Si", 0.625, 0.125, 0.1263], ["Si", 0.875, 0.375, 0.1263], ["Si", 0.625, 0.625, 0.1263], ["Si", 0.875, 0.875, 0.1263], ["Si", 0.9948, 0.0072, 0.0864], ["Si", 0.2445, 0.2537, 0.0852], ["Si", 0.9964, 0.5113, 0.0831], ["Si", 0.2435, 0.7537, 0.0856], ["Si", 0.5008, 0.003, 0.0824], ["Si", 0.7475, 0.2503, 0.0843], ["Si", 0.5004, 0.5038, 0.0862], ["Si", 0.7464, 0.7552, 0.0804], ["Si", 0.1294, 0.3884, 0.0436], ["Si", 0.3676, 0.13, 0.0435], ["Si", 0.1175, 0.8852, 0.0462], ["Si", 0.3773, 0.6329, 0.0465], ["Si", 0.6232, 0.3809, 0.0443], ["Si", 0.8793, 0.1311, 0.0424], ["Si", 0.6279, 0.889, 0.0351], ["Si", 0.882, 0.6422, 0.0367], ["Si", 0.982, 0.2867, 0.0045], ["Si", 0.2435, 0.9994, 0.0025], ["Si", 0.0001, 0.7939, 0.994], ["Si", 0.2803, 0.4893, 0.0029], ["Si", 0.4744, 0.2754, 0.0049], ["Si", 0.7857, 0.9978, 0.9942], ["Si", 0.4581, 0.7877, 0.003], ["Si", 0.7673, 0.4876, 0.0034], ["Ta", 0.9395, 0.9593, 0.8453], ["Ta", 0.3271, 0.5856, 0.624], ["O", 0.2552, 0.8726, 0.9067], ["O", 0.6977, 0.4185, 0.7891], ["O", 0.4943, 0.6666, 0.5197], ["O", 0.1695, 0.0623, 0.965], ["Ta", 0.3508, 0.4908, 0.7745], ["Ta", 0.974, 0.4303, 0.8565], ["O", 0.9815, 0.0479, 0.8962], ["Si", 0.7078, 0.456, 0.9132], ["Ta", 0.5096, 0.6594, 0.8625], ["O", 0.4426, 0.5956, 0.8162], ["Ta", 0.0626, 0.7162, 0.699], ["Si", 0.5372, 0.5318, 0.5056], ["O", 0.0284, 0.7693, 0.5463], ["O", 0.7666, 0.4569, 0.6992], ["O", 0.4539, 0.7218, 0.9575], ["O", 0.857, 0.8973, 0.4401], ["O", 0.5326, 0.9475, 0.538], ["O", 0.5591, 0.5254, 0.4565], ["O", 0.0211, 0.2605, 0.5038], ["O", 0.9175, 0.0848, 0.7061], ["Ta", 0.8823, 0.3608, 0.5056], ["Ta", 0.8484, 0.0977, 0.5805], ["Ta", 0.6574, 0.549, 0.5932], ["O", 0.4776, 0.2194, 0.5749], ["O", 0.9543, 0.4193, 0.7962], ["O", 0.0702, 0.5754, 0.8569], ["Ta", 0.7959, 0.1768, 0.812], ["O", 0.8427, 0.2545, 0.554], ["O", 0.5395, 0.8062, 0.721], ["O", 0.9122, 0.5097, 0.5392], ["O", 0.9436, 0.5939, 0.7269], ["O", 0.2393, 0.5664, 0.9627], ["O", 0.2452, 0.2315, 0.5377], ["O", 0.625, 0.8025, 0.4676], ["O", 0.5943, 0.5265, 0.8898], ["O", 0.843, 0.4815, 0.8926], ["Ta", 0.3572, 0.3385, 0.557], ["O", 0.762, 0.0348, 0.8474], ["Ta", 0.5293, 0.0537, 0.5816], ["O", 0.6565, 0.4893, 0.5333], ["O", 0.426, 0.3577, 0.8085], ["O", 0.121, 0.0057, 0.8349], ["O", 0.4355, 0.7061, 0.6491], ["Ta", 0.5591, 0.3089, 0.7774], ["Si", 0.703, 0.3637, 0.6657], ["O", 0.7396, 0.0853, 0.956], ["O", 0.3302, 0.4652, 0.6646], ["O", 0.5302, 0.2001, 0.9662], ["O", 0.3526, 0.1927, 0.6629], ["Si", 0.7961, 0.7451, 0.8293], ["O", 0.4976, 0.2139, 0.7332], ["O", 0.3356, 0.8788, 0.9894], ["O", 0.4498, 0.9728, 0.4591], ["Ta", 0.5686, 0.9938, 0.8459], ["O", 0.2631, 0.7979, 0.8276], ["O", 0.8632, 0.6176, 0.8148], ["O", 0.0167, 0.8081, 0.8287], ["O", 0.8705, 0.3822, 0.9951], ["O", 0.038, 0.8824, 0.6844], ["O", 0.8521, 0.2832, 0.8497], ["O", 0.9544, 0.4585, 0.4618], ["O", 0.9499, 0.044, 0.6253], ["O", 0.7514, 0.2229, 0.6721], ["O", 0.4406, 0.9893, 0.6239], ["O", 0.6879, 0.0682, 0.6019], ["O", 0.5983, 0.9254, 0.7925], ["O", 0.3822, 0.3723, 0.4314], ["Ta", 0.7956, 0.6481, 0.6866], ["O", 0.4861, 0.5336, 0.5958], ["O", 0.6569, 0.6996, 0.8337], ["O", 0.3767, 0.3803, 0.9891], ["Si", 0.0041, 0.0234, 0.6721], ["O", 0.6131, 0.1777, 0.8145], ["O", 0.2523, 0.117, 0.8917], ["O", 0.2088, 0.9445, 0.6136], ["O", 0.3545, 0.6432, 0.7409], ["Ta", 0.1833, 0.8486, 0.565], ["O", 0.7075, 0.5213, 0.9588], ["Ta", 0.8297, 0.5153, 0.7683], ["O", 0.2273, 0.6958, 0.5919], ["Ta", 0.1359, 0.6937, 0.8135], ["Si", 0.6368, 0.1728, 0.9324], ["O", 0.3361, 0.7563, 0.4585], ["Ta", 0.1336, 0.132, 0.4979], ["Ta", 0.2813, 0.7265, 0.9383], ["O", 0.1025, 0.7608, 0.9595], ["O", 0.2135, 0.6802, 0.6741], ["O", 0.7722, 0.2255, 0.7531], ["O", 0.8622, 0.9889, 0.5417], ["O", 0.1332, 0.007, 0.5374], ["O", 0.6955, 0.02, 0.7226], ["O", 0.2478, 0.1873, 0.4581], ["O", 0.619, 0.1302, 0.4353], ["O", 0.1332, 0.0974, 0.6736], ["O", 0.0419, 0.0426, 0.4591], ["Ta", 0.2684, 0.9653, 0.8569], ["O", 0.5767, 0.0931, 0.8961], ["O", 0.1984, 0.5345, 0.7949], ["Ta", 0.4633, 0.8275, 0.4932], ["O", 0.5116, 0.8454, 0.8703], ["O", 0.5019, 0.4452, 0.7384], ["O", 0.5561, 0.3605, 0.6641], ["O", 0.7924, 0.8174, 0.6967], ["O", 0.2831, 0.3686, 0.7372], ["O", 0.1296, 0.6228, 0.439], ["Ta", 0.2871, 0.0338, 0.6577], ["Ta", 0.3883, 0.7587, 0.7018], ["O", 0.3467, 0.6512, 0.8918], ["O", 0.4061, 0.0384, 0.8307], ["O", 0.6747, 0.6344, 0.6444], ["O", 0.2646, 0.4464, 0.5874], ["O", 0.833, 0.8256, 0.8693], ["O", 0.829, 0.705, 0.4814], ["O", 0.4279, 0.4292, 0.5149], ["O", 0.7226, 0.6526, 0.7451], ["O", 0.8154, 0.8396, 0.7894], ["O", 0.0335, 0.2531, 0.9594], ["O", 0.7697, 0.2912, 0.4676], ["O", 0.0739, 0.3081, 0.8815], ["O", 0.112, 0.7352, 0.7551], ["O", 0.7566, 0.6892, 0.571], ["Si", 0.7809, 0.1374, 0.7125], ["O", 0.8887, 0.8928, 0.9806], ["Ta", 0.4085, 0.3324, 0.6969], ["O", 0.9451, 0.6637, 0.6557], ["Ta", 0.1021, 0.1568, 0.9157], ["Ta", 0.8865, 0.6784, 0.534], ["O", 0.32, 0.8505, 0.5328], ["O", 0.6879, 0.3074, 0.9181], ["Ta", 0.6913, 0.859, 0.7465], ["O", 0.3152, 0.9214, 0.7005], ["O", 0.7358, 0.4126, 0.6177], ["O", 0.9304, 0.0733, 0.7994]]}, "structure_after_r2scan": {"lattice_angstrom": [[10.88, 0.0, 0.0], [0.0, 10.88, 0.0], [0.0, 0.0, 32.293]], "sites_fractional": [["Si", 0.9682, 0.9803, 0.4211], ["Si", 0.2797, 0.2608, 0.4169], ["Si", 0.0237, 0.5262, 0.4192], ["Si", 0.2394, 0.7162, 0.4194], ["Si", 0.5231, 0.0286, 0.4161], ["Si", 0.7259, 0.2321, 0.4214], ["Si", 0.4775, 0.4703, 0.4151], ["Si", 0.7543, 0.7813, 0.4353], ["Si", 0.1259, 0.3729, 0.3807], ["Si", 0.3798, 0.1252, 0.374], ["Si", 0.1234, 0.8709, 0.3835], ["Si", 0.3735, 0.6168, 0.375], ["Si", 0.6291, 0.3734, 0.3773], ["Si", 0.8718, 0.127, 0.3797], ["Si", 0.631, 0.874, 0.3803], ["Si", 0.8665, 0.6371, 0.3852], ["Si", 0.9996, 0.2504, 0.3379], ["Si", 0.2457, 0.9957, 0.3378], ["Si", 0.9969, 0.7497, 0.3388], ["Si", 0.2463, 0.4939, 0.3352], ["Si", 0.5037, 0.2522, 0.3343], ["Si", 0.7494, 0.9997, 0.3366], ["Si", 0.502, 0.752, 0.3375], ["Si", 0.7554, 0.5058, 0.3385], ["Si", 0.125, 0.125, 0.2948], ["Si", 0.375, 0.375, 0.2948], ["Si", 0.125, 0.625, 0.2948], ["Si", 0.375, 0.875, 0.2948], ["Si", 0.625, 0.125, 0.2948], ["Si", 0.875, 0.375, 0.2948], ["Si", 0.625, 0.625, 0.2948], ["Si", 0.875, 0.875, 0.2948], ["Si", 0.0, 0.0, 0.2527], ["Si", 0.25, 0.25, 0.2527], ["Si", 0.0, 0.5, 0.2527], ["Si", 0.25, 0.75, 0.2527], ["Si", 0.5, 0.0, 0.2527], ["Si", 0.75, 0.25, 0.2527], ["Si", 0.5, 0.5, 0.2527], ["Si", 0.75, 0.75, 0.2527], ["Si", 0.125, 0.375, 0.2106], ["Si", 0.375, 0.125, 0.2106], ["Si", 0.125, 0.875, 0.2106], ["Si", 0.375, 0.625, 0.2106], ["Si", 0.625, 0.375, 0.2106], ["Si", 0.875, 0.125, 0.2106], ["Si", 0.625, 0.875, 0.2106], ["Si", 0.875, 0.625, 0.2106], ["Si", 0.0, 0.25, 0.1685], ["Si", 0.25, 0.0, 0.1685], ["Si", 0.0, 0.75, 0.1685], ["Si", 0.25, 0.5, 0.1685], ["Si", 0.5, 0.25, 0.1685], ["Si", 0.75, 0.0, 0.1685], ["Si", 0.5, 0.75, 0.1685], ["Si", 0.75, 0.5, 0.1685], ["Si", 0.125, 0.125, 0.1263], ["Si", 0.375, 0.375, 0.1263], ["Si", 0.125, 0.625, 0.1263], ["Si", 0.375, 0.875, 0.1263], ["Si", 0.625, 0.125, 0.1263], ["Si", 0.875, 0.375, 0.1263], ["Si", 0.625, 0.625, 0.1263], ["Si", 0.875, 0.875, 0.1263], ["Si", 0.9962, 0.0058, 0.0868], ["Si", 0.2473, 0.25, 0.0844], ["Si", 0.999, 0.5068, 0.0824], ["Si", 0.2462, 0.7506, 0.0855], ["Si", 0.5023, 0.0005, 0.0824], ["Si", 0.7482, 0.2485, 0.0842], ["Si", 0.5024, 0.5, 0.0852], ["Si", 0.7478, 0.7521, 0.0804], ["Si", 0.1291, 0.3804, 0.0419], ["Si", 0.3703, 0.1239, 0.0423], ["Si", 0.118, 0.8816, 0.0471], ["Si", 0.375, 0.6261, 0.0451], ["Si", 0.6229, 0.3733, 0.0424], ["Si", 0.8788, 0.1268, 0.0426], ["Si", 0.6282, 0.8845, 0.0348], ["Si", 0.8799, 0.6349, 0.0363], ["Si", 0.9821, 0.2756, 0.0027], ["Si", 0.2464, 0.9894, 0.0028], ["Si", 0.9977, 0.7874, 0.9971], ["Si", 0.2802, 0.4793, 0.0011], ["Si", 0.4762, 0.2659, 0.0019], ["Si", 0.787, 0.9923, 0.995], ["Si", 0.4615, 0.7778, 0.0025], ["Si", 0.7697, 0.4769, 0.0022], ["Ta", 0.9712, 0.9378, 0.8392], ["Ta", 0.3229, 0.5654, 0.6215], ["O", 0.2398, 0.8448, 0.9052], ["O", 0.7079, 0.386, 0.7859], ["O", 0.4794, 0.6673, 0.5196], ["O", 0.1795, 0.0509, 0.9633], ["Ta", 0.3717, 0.4754, 0.7749], ["Ta", 0.9807, 0.4138, 0.8571], ["O", 0.0009, 0.0379, 0.8904], ["Si", 0.7097, 0.4413, 0.9117], ["Ta", 0.5015, 0.6531, 0.8663], ["O", 0.4693, 0.5907, 0.8157], ["Ta", 0.0636, 0.6859, 0.6961], ["Si", 0.5174, 0.5307, 0.5055], ["O", 0.0366, 0.7489, 0.5436], ["O", 0.7714, 0.4368, 0.6953], ["O", 0.4567, 0.713, 0.9563], ["O", 0.8558, 0.8962, 0.4389], ["O", 0.5223, 0.9396, 0.538], ["O", 0.5445, 0.5255, 0.4567], ["O", 0.0564, 0.292, 0.4988], ["O", 0.9237, 0.0562, 0.6986], ["Ta", 0.8946, 0.3608, 0.5022], ["Ta", 0.8906, 0.0393, 0.5651], ["Ta", 0.6554, 0.529, 0.5909], ["O", 0.4927, 0.2135, 0.5726], ["O", 0.9585, 0.4302, 0.7966], ["O", 0.0641, 0.5687, 0.8541], ["Ta", 0.8098, 0.1487, 0.8092], ["O", 0.8824, 0.1992, 0.5385], ["O", 0.5397, 0.7926, 0.7151], ["O", 0.8923, 0.5116, 0.5339], ["O", 0.9346, 0.5871, 0.7295], ["O", 0.2346, 0.5498, 0.9595], ["O", 0.258, 0.2072, 0.5393], ["O", 0.6211, 0.7968, 0.4647], ["O", 0.6069, 0.5231, 0.8864], ["O", 0.8486, 0.4572, 0.8924], ["Ta", 0.362, 0.3256, 0.5576], ["O", 0.7775, 0.0039, 0.8426], ["Ta", 0.5526, 0.0497, 0.5798], ["O", 0.6347, 0.4808, 0.5323], ["O", 0.4408, 0.3392, 0.8087], ["O", 0.1447, 0.973, 0.8312], ["O", 0.4338, 0.6873, 0.6459], ["Ta", 0.5663, 0.2779, 0.7765], ["Si", 0.709, 0.342, 0.6623], ["O", 0.7418, 0.0793, 0.9561], ["O", 0.3423, 0.4476, 0.6635], ["O", 0.5263, 0.1895, 0.9618], ["O", 0.3483, 0.1833, 0.6626], ["Si", 0.7908, 0.7433, 0.8336], ["O", 0.4959, 0.1891, 0.733], ["O", 0.3346, 0.8658, 0.9877], ["O", 0.4519, 0.9744, 0.4569], ["Ta", 0.5784, 0.9621, 0.8439], ["O", 0.2673, 0.7708, 0.8258], ["O", 0.8094, 0.6003, 0.8208], ["O", 0.0239, 0.793, 0.8091], ["O", 0.8743, 0.3743, 0.9916], ["O", 0.0426, 0.8506, 0.6806], ["O", 0.8747, 0.2621, 0.8439], ["O", 0.9526, 0.458, 0.4579], ["O", 0.9533, 0.9941, 0.6187], ["O", 0.7561, 0.2022, 0.6702], ["O", 0.4696, 0.9958, 0.6259], ["O", 0.7202, 0.0591, 0.5876], ["O", 0.5905, 0.9059, 0.7878], ["O", 0.3775, 0.3674, 0.4314], ["Ta", 0.7912, 0.6236, 0.6845], ["O", 0.4809, 0.5093, 0.5946], ["O", 0.6528, 0.7614, 0.8521], ["O", 0.3787, 0.3725, 0.9865], ["Si", 0.0098, 0.9903, 0.6655], ["O", 0.6274, 0.1494, 0.8127], ["O", 0.2615, 0.0903, 0.8896], ["O", 0.2374, 0.938, 0.6058], ["O", 0.3705, 0.6182, 0.7377], ["Ta", 0.1843, 0.8357, 0.5612], ["O", 0.7082, 0.5062, 0.957], ["Ta", 0.8211, 0.5095, 0.7713], ["O", 0.2477, 0.6905, 0.5849], ["Ta", 0.1432, 0.6701, 0.8098], ["Si", 0.6378, 0.1576, 0.93], ["O", 0.342, 0.7521, 0.4546], ["Ta", 0.1275, 0.1385, 0.4997], ["Ta", 0.277, 0.7159, 0.9419], ["O", 0.1036, 0.7492, 0.9636], ["O", 0.2104, 0.6482, 0.6674], ["O", 0.79, 0.1948, 0.7506], ["O", 0.8501, 0.8986, 0.5389], ["O", 0.0759, 0.0202, 0.5438], ["O", 0.7023, 0.9977, 0.7196], ["O", 0.2438, 0.1768, 0.4579], ["O", 0.6211, 0.1314, 0.4348], ["O", 0.1378, 0.0656, 0.6657], ["O", 0.0297, 0.0497, 0.4619], ["Ta", 0.2923, 0.9401, 0.8579], ["O", 0.5925, 0.0658, 0.8937], ["O", 0.2236, 0.5115, 0.7992], ["Ta", 0.4646, 0.8282, 0.4896], ["O", 0.4615, 0.8419, 0.8696], ["O", 0.5177, 0.4199, 0.7378], ["O", 0.5618, 0.3378, 0.6626], ["O", 0.7961, 0.7935, 0.6949], ["O", 0.2953, 0.3597, 0.7377], ["O", 0.1317, 0.621, 0.4374], ["Ta", 0.3013, 0.0188, 0.6535], ["Ta", 0.3894, 0.7386, 0.6984], ["O", 0.35, 0.6323, 0.8933], ["O", 0.4216, 0.0272, 0.8295], ["O", 0.6682, 0.6121, 0.6433], ["O", 0.2578, 0.425, 0.5886], ["O", 0.8821, 0.8029, 0.8672], ["O", 0.8218, 0.7036, 0.4787], ["O", 0.4079, 0.4268, 0.5145], ["O", 0.7102, 0.6339, 0.7426], ["O", 0.8031, 0.8143, 0.7886], ["O", 0.0278, 0.2303, 0.9576], ["O", 0.7757, 0.2922, 0.4661], ["O", 0.0897, 0.299, 0.8811], ["O", 0.1383, 0.6934, 0.7483], ["O", 0.7441, 0.6738, 0.5704], ["Si", 0.7909, 0.1123, 0.7087], ["O", 0.8905, 0.8879, 0.9808], ["Ta", 0.4148, 0.3169, 0.696], ["O", 0.9433, 0.6246, 0.655], ["Ta", 0.1132, 0.1426, 0.9148], ["Ta", 0.8726, 0.6958, 0.5321], ["O", 0.2928, 0.8689, 0.5212], ["O", 0.6832, 0.293, 0.9132], ["Ta", 0.6894, 0.8374, 0.7434], ["O", 0.3155, 0.8998, 0.6952], ["O", 0.7389, 0.3918, 0.614], ["O", 0.9474, 0.0501, 0.7945]]}, "definitions": "The barrier for holes is the channel's valence edge less the insulator's, and that for electrons is the insulator's conduction edge less the channel's. By our own rule, the glass's valence edge passes over one filled level for every 20 anions, which in oxides usually puts it 0.2 to 0.7 eV under the highest, and with nitrogen can put it further. Its conduction edge passes over up to as many empty levels that are spread over fewer than ten atoms.", "run_times": ["r²SCAN and HSE06 on the channel's crystal in our DFT code (8 atoms): 26 s on 16 vCPUs (Intel Xeon).", "melt, quench and vibrations of the glass with PET-MAD, 6 runs (102 atoms): 1,055 to 2,287 s each on 4 vCPUs (AMD EPYC, Intel Xeon).", "r²SCAN relaxation of the glass in our DFT code, 6 runs (102 atoms): 179 to 364 s each on 16 vCPUs (AMD EPYC, Intel Xeon).", "levels of the glass in our DFT code, once with HSE06 and twice with dielectric-dependent PBE0, 6 runs (102 atoms): 189 to 661 s each on 16 vCPUs (AMD EPYC, Intel Xeon).", "melt and quench of the insulator on the channel with PET-MAD, 10 runs (223 atoms): 658 to 1,407 s each on 16 vCPUs (AMD EPYC, Intel Xeon).", "r²SCAN relaxation of the stack in our DFT code, 10 runs (223 atoms): 102 to 227 s each on 16 vCPUs (AMD EPYC)."]}